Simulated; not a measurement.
{"formula": "SrAl2Ge2O8", "space_group": "P-3", "property": "effective masses", "method": {"name": "r²SCAN without spin–orbit coupling or phonons, as the bare bands' conductivity masses, averaged over each edge's carriers at 300 K", "program": "The DFT code and BoltzTraP2 26.3.1", "known_error": "We have no test on bands as narrow as its holes', whose masses depend strongly on the functional, and whose real carriers often hop as small polarons, while in our tests the electrons' masses of 12 semiconductors were 8% off HSE06's."}, "notes": ["A carrier's mass is the harmonic mean over directions.", "The distance to the next band is the least at one k-point, among the states within 0.1 eV of the edge.", "Values are capped at 50 mₑ. A heavier mass is only rough, and the interpolation's noise can make it far too light.", "Coordinates of k are in the reciprocal axes of the conventional cell.", "The remaining notes are on the crystal's structure and ground state.", "The gap in r²SCAN is typically 20 to 30% too narrow, by our tests."], "structure": {"cell": {"a": 5.314, "c": 7.766}, "sites": [["Sr", "1a", 0, 0, 0], ["Al", "2d", "1/3", "2/3", 0.2815], ["Ge", "2d", "1/3", "2/3", 0.7194], ["O", "2d", "1/3", "2/3", 0.5006], ["O", "6g", -0.0007, 0.392, 0.1964]], "relaxed_in": "r²SCAN", "starting_structure": "a calculated one, made by putting other elements into a structure from the Materials Project or the Crystallography Open Database and relaxing it with the learned potential PET-OMat"}, "values": {"electron_mass_mₑ": 0.45, "electron_masses_by_direction_mₑ": {"in the ab plane": 0.44, "along c": 0.48}, "electron_density_of_states_mass_mₑ": 0.45, "effective_density_of_conduction_states_at_300_K_per_cm3": 7.5e+18, "conduction_bottom_at": "Γ", "distance_to_the_next_conduction_band_eV": 2.08, "hole_mass_mₑ": 11, "hole_masses_by_direction_mₑ": {"in the ab plane": 7.3, "along c": "over 50"}, "hole_density_of_states_mass_mₑ": 15, "effective_density_of_valence_states_at_300_K_per_cm3": 1.4e+21, "valence_top_at": "near k = (0.67, −0.33, 0.42)", "distance_to_the_next_valence_band_eV": 0.08}, "ground_state": {"method": "r²SCAN", "program": "dft", "energy_above_hull_meV_per_atom": 12, "magnetic_order": "none"}, "notes_on_the_results": {"notes": ["Holes, whose edge lies at a point near k = (0.67, −0.33, 0.42): 7.34 mₑ in the ab plane and 140 along c, with a harmonic mean of 10.7. Their density-of-states mass, with all bands and valleys, is 14.6 mₑ. At the edge's own wavevector, the next band lies 0.35 eV lower. Among the states within 0.1 eV of the edge, that vertical distance falls to about 0.08 eV."]}, "run_times": {"this_property": ["r²SCAN single point with band energies, 4 runs (13 atoms, 48 k-points): from 7 s (bands at 1 k-point) to 17 s (bands at 85 k-points) on 4 vCPUs (AMD EPYC), summing to 47 s.", "r²SCAN single point with band energies, 3 runs (13 atoms, 48 k-points): from 11 s to 14 s (both of those: bands at 320 k-points) on 16 vCPUs (AMD EPYC), summing to 37 s.", "BoltzTraP2, band interpolation and Boltzmann transport (13 atoms, 5 bands, 376 irreducible k-points): 23 s on 4 vCPUs (AMD EPYC).", "Together these used 15 vCPU-minutes."]}}